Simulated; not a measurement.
{"formula": "Ca2CoCuN", "space_group": "P4/mmm", "property": "altermagnetism and spin splitting", "method": {"name": "r²SCAN", "program": "dft", "known_error": "Its classing of a given order agreed with a second analysis for all 137 antiferromagnets in our tests, so it is as sure as the calculated order and structure."}, "notes": ["In the calculated order, spins are opposed in all of the Co–Co pairs at 3.53 Å and in none at 4.98 Å. The real crystal's pattern can be another.", "The remaining notes are on the crystal's structure and ground state.", "r²SCAN can give a metal moments that are too large, or that the real one lacks, and can choose the wrong order.", "r²SCAN puts the magnetic metals Cr, Fe and Co too low in energy beside many of their compounds, so this crystal's energy above the hull may be too high."], "values": {"is_altermagnet": false, "largest_spin_moment_within_a_sphere_μB": 1.14}, "structure": {"cell": {"a": 4.977, "c": 3.526}, "sites": [["Ca", "2e", 0, 0.5, 0.5], ["Co", "1a", 0, 0, 0], ["Cu", "1c", 0.5, 0.5, 0], ["N", "1b", 0, 0, 0.5]], "relaxed_in": "r²SCAN", "starting_structure": "a calculated one from the Alexandria database"}, "ground_state": {"method": "r²SCAN", "program": "dft", "energy_above_hull_meV_per_atom": 138, "magnetic_order": "antiferromagnetic"}, "notes_on_the_results": {"notes": ["It isn't an altermagnet, since a translation takes one spin's atoms to the other's, which makes the two spins' bands the same at every k-point. None of the orders that were searched is one."]}}